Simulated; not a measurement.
{"formula": "CaTiW(PO4)3", "space_group": "Cc", "property": "relaxed structure and formation energy", "method": {"name": "r²SCAN+U (U = 1.4 eV on Ti and 3 eV on W)", "program": "dft", "known_error": "On oxides and halides with a U in our tests, it missed measured formation enthalpies by 0.03 eV per atom and volumes by 1% on average. Its competing phases and elements may have used any of our builds. Put on one zero, their energies agreed within 0.13 meV per atom in nine of ten, but about one magnetic run in fifty ended in another state."}, "notes": ["A learned potential took the relaxation's first steps, and DFT finished it. No distortion of lower symmetry was looked for, except any that an order of spins or orbitals brings, so the crystal may be unstable against one.", "The values with spin–orbit coupling rest on a further run, with no atom moved and the spins started along c. All the others leave it out.", "The hull is built from a list of measured and predicted phases of these elements, in the same method. Most of those were relaxed by a learned potential and then loosely by DFT, which in a few left the potential's cell as it was.", "The energies of the metals with a U, and of O₂, F₂ and Cl₂, each have a shift that is fitted to measured formation enthalpies.", "A label such as P1 counts that element's sites, in the structure's order.", "The formation energy is relative to fcc Ca, Ti's fitted energy, W's fitted energy, black P (measured enthalpies usually start from red P or else from white P, which lies higher) and O₂'s fitted energy.", "The formation energy isn't corrected for spin–orbit coupling.", "The gap in r²SCAN+U may be too narrow, but a U on Mo or W can also open a gap in a crystal that is really a metal.", "The magnetic orders were compared without spin–orbit coupling, which is strong on W, and can change which is lowest.", "r²SCAN+U can choose the wrong magnetic order, or give one to a crystal that really has none.", "A U can give moments to a compound with one d electron that really has none, as it does the metal SrVO₃, and VO₂, whose ions really pair.", "With a U, an order of the d orbitals can distort a crystal far more than it really does."], "caution": "Some of these results are doubtful; see the notes after them.", "values": {"formation_energy_eV_per_atom": -2.726, "energy_above_hull_meV_per_atom": 14, "band_gap_eV": 1.03, "gap_is_direct": false, "least_direct_gap_eV": 1.87, "density_g_per_cm3": 3.85, "volume_Å3_per_atom": 13.35, "magnetic_order": "ferrimagnetic", "kind_of_order_is_decided_in_this_method": false, "net_moment_μB_per_formula_unit": 1.0, "band_gap_with_spin_orbit_eV": 1.05, "dimensions_of_bonding": 3, "is_polar": true, "nearest_neighbours_Å": {"P–O": 1.51, "Ti–O": 1.98, "W–O": 1.98, "Ca–O": 2.35}, "neighbours": {"Ca": "6 O at 2.35 to 2.45 Å", "Ti": "6 O at 1.98 to 2.10 Å [TiO₆ octahedron, angles 82 to 98°]", "W": "6 O at 1.98 to 2.09 Å [WO₆ octahedron, angles 81 to 98°]", "P1, P2 and P3": "4 O at 1.51 to 1.57 Å", "O1, O9 and O11": "1 P at 1.55 to 1.57 Å, 1 W at 2.02 to 2.09 Å (P–O–W 136 to 139°) and 1 Ca at 2.40 to 2.45 Å", "O2, O5 and O7": "1 P at 1.51 Å and 1 Ti at 1.98 to 1.99 Å (P–O–Ti 152 to 154°)", "O3, O4 and O12": "1 P at 1.53 Å, 1 Ti at 2.08 to 2.10 Å (P–O–Ti 139 to 140°) and 1 Ca at 2.35 to 2.36 Å", "O6, O8 and O10": "1 P at 1.53 to 1.55 Å and 1 W at 1.98 to 2.04 Å (P–O–W 151 to 155°)"}, "shortest_distances_of_other_pairs_Å": {"Ca–Ti": 3.12, "Ca–W": 3.24}, "lowest_mixture_of_other_formulas": [{"formula": "CaTi4(PO4)6", "space_group": "R-3", "share_of_atoms": 0.389, "formation_energy_eV_per_atom": -2.91, "structure_is_from": "the Materials Project"}, {"formula": "Ca2P2O7", "space_group": "P4_1", "share_of_atoms": 0.244, "formation_energy_eV_per_atom": -3.098}, {"formula": "WO(PO4)", "space_group": "P2_12_12_1", "share_of_atoms": 0.233, "formation_energy_eV_per_atom": -2.329, "structure_is_from": "the Materials Project"}, {"formula": "TiP2O7", "space_group": "P2_1/c", "share_of_atoms": 0.111, "formation_energy_eV_per_atom": -2.761, "structure_is_by_analogy": true}, {"formula": "W", "share_of_atoms": 0.022}], "energy_above_that_mixture_meV_per_atom": 14}, "structure": {"cell": {"a": 15.053, "b": 8.765, "c": 8.854, "beta": 124.63}, "sites": [["Ca", "4a", 0, 0.2485, 0], ["Ti", "4a", 0.1433, 0.2498, 0.4282], ["W", "4a", 0.3526, 0.2509, 0.0554], ["P", "4a", 0.1001, 0.3974, 0.7359], ["P", "4a", 0.2472, 0.0411, 0.2368], ["P", "4a", 0.3925, 0.3969, 0.7395], ["O", "4a", 0.0095, 0.3211, 0.7445], ["O", "4a", 0.09, 0.3532, 0.5621], ["O", "4a", 0.0896, 0.4291, 0.2385], ["O", "4a", 0.1665, 0.1447, 0.2403], ["O", "4a", 0.1863, 0.0536, 0.5635], ["O", "4a", 0.2057, 0.3424, 0.9113], ["O", "4a", 0.288, 0.3462, 0.5667], ["O", "4a", 0.3168, 0.0521, 0.9122], ["O", "4a", 0.3305, 0.1484, 0.2365], ["O", "4a", 0.4011, 0.3578, 0.9175], ["O", "4a", 0.4043, 0.4272, 0.2475], ["O", "4a", 0.4857, 0.3254, 0.7409]], "relaxed_in": "r²SCAN+U (U = 1.4 eV on Ti and 3 eV on W)", "before_relaxation": {"source": "a calculated one from the Alexandria database", "space_group": "R3c", "cell": {"a": 8.812, "c": 22.172}, "sites": [["Ca", "6a", 0, 0, 0], ["Ti", "6a", 0, 0, 0.1496], ["W", "6a", 0, 0, 0.3567], ["P", "18b", 0.0105, 0.2977, 0.2512], ["O", "18b", 0.0007, 0.2027, 0.3089], ["O", "18b", 0.0086, 0.1921, 0.9181], ["O", "18b", 0.0148, 0.1933, 0.194], ["O", "18b", 0.1809, 0.4803, 0.2494]]}}, "notes_on_the_results": {"notes": ["The crystal's relaxation began in space group R3c with 36 atoms in the primitive cell, and didn't keep that symmetry.", "Through its 6 O, Ca shares faces with 1 Ti and 1 W, and corners with 6 P. Through its 6 O, Ti shares a face with 1 Ca, and corners with 6 P. Through its 6 O, W shares a face with 1 Ca, and corners with 6 P. Through its 4 O, each P shares corners with 2 Ca, 2 Ti and 2 W.", "No other structure of this formula was found to lie lower.", "The lowest calculated mixture of competing phases rests on the fitted energy of W, with which that metal's compounds are usually off by 0.1 eV for each of its atoms, and seldom by over 0.3. Alloys and other metal-rich compounds of W are left out in r²SCAN+U, and one of them might lower the mixture.", "The magnetic order is undecided, since the lowest states are too close to rank with confidence.", "The gap depends on the order: in r²SCAN+U and on the same k-points, another state, with opposed spins and no net moment, has a gap that is 0.08 eV wider.", "Occupations of the d shells' natural orbitals, out of 1 for each spin, with U = 1.4 eV on Ti and 3 eV on W: Ti, majority 0.98, 0.20 × 2, 0.10 × 2 and minority 0.19 × 2, 0.09 × 2, 0.06; W, majority 0.98 × 2, 0.31, 0.29, 0.23 and minority 0.29, 0.28, 0.18, 0.14, 0.13.", "The electrons with a U may settle in several states, and this is the lowest that a search found in this cell. The orbitals with a U have less symmetry than the starting structure, and the atoms were free to follow.", "The band gap runs from the top of the valence bands at Γ in the minority spin to the bottom of the conduction bands at the zone-boundary point k = (1, 0, 0) in the other. The least direct gap within one spin lies at the zone-boundary point k = (1, 0, 0). Here k is in the reciprocal axes of the conventional cell."]}, "run_times": {"relaxation_and_ground_state": ["The learned potential PET-MAD, first guess at the structure, which DFT may not use (36 atoms): 14 s on 4 vCPUs (AMD EPYC).", "r²SCAN+U single point, 2 runs (36 atoms, 3×3×3 k-mesh, spin-polarised): 1.8 to 1.9 min each on 4 vCPUs (AMD EPYC).", "r²SCAN+U search for the lowest filling of the orbitals, 3 runs (36 atoms, spin-polarised, light settings): from 70 s (6 k-points) to 14 min (9 k-points) on 4 vCPUs (AMD EPYC), summing to 28 min.", "r²SCAN+U single point, 2 runs (36 atoms, 3×3×3 k-mesh, spin-polarised): 2.2 to 2.6 min each on 4 vCPUs (AMD EPYC).", "r²SCAN+U single point, 19 runs: from 14 s (36 atoms, 16 k-points, spin-polarised, light settings) to 2.6 min (72 atoms, 48 k-points, spin-polarised) on 16 vCPUs (AMD EPYC), summing to 15 min.", "r²SCAN+U relaxation, 5 runs (36 atoms, spin-polarised): from 91 s (96 k-points, 2 steps) to 2.4 min (48 k-points, 10 steps) on 16 vCPUs (AMD EPYC), summing to 11 min.", "r²SCAN+U single point with band energies, 4 runs (36 atoms, spin-polarised): from 34 s (16 k-points, bands at 17 k-points) to 1.8 min (96 k-points, bands at 74 k-points) on 16 vCPUs (AMD EPYC), summing to 5.3 min.", "r²SCAN+U+SOC single point with band energies (36 atoms, 16 k-points, bands at 17 k-points): 65 s on 16 vCPUs (AMD EPYC).", "Together these used 11 vCPU-hours."]}}